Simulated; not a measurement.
{"series": "Core levels of the products of the adsorption of GeCl4 on bare silicides and aluminides", "what_changes": "the compound", "about": "These values are gathered from the members' own records, and the series may have further members that aren't given here. A pair of members is compared in the methods that have both. The methods disagree on it if two put it in opposite orders, each by more than any stated margin, and it's otherwise too close to tell if one is within that margin. Signs are counted likewise. A percentage is null where the mean size is within the margin. Agreement between methods doesn't show that they're right.", "quantities": [{"quantity": "Ge 3d5/2 binding energy from the Fermi level, in eV", "methods_and_checks": ["Plane-wave PAW DFT in VASP 6.6.1, as the difference of total energies with and without a core hole, corrected on a surface for the hole's periodic images. Each functional takes the same structure, which r²SCAN+rVV10 in our DFT code relaxed, mostly from a learned potential's proposal. Each element's binding energies are tied to one measured line, so the functionals' agreement on their size shows little, and it's their changes between members that test them. The runs have a frozen core, and on our test molecules r²SCAN's 2p shifts of Al, Si, P and S were on average 6 to 7% larger than all-electron PySCF's, by up to 0.6 eV, and some metals' were off by as large a share or more. A small shift whose initial- and final-state parts nearly cancel can be off by a larger one. A member with unlike atoms of an element gives the sort that its note names. Unless the quantity names an element, that atom can be of another element from one member to the next, as the one that binds comes first. Outside metals each face has its own zero, its vacuum level, so a change of binding energy between faces includes that of their potentials, and spectra wouldn't show it as it stands. Members can differ in their site and coverage, and their own records have the known errors."], "members": [{"member": "bare C54-TiSi₂(001)", "note": "3d5/2 of Ge, bonded to 2 Si of the surface; its sort is unchecked against measurements", "r²SCAN": 28.98, "RPBE": 29.11, "PBEsol": 29.12}, {"member": "bare CoSi₂(111), ending in a Si–Co–Si trilayer", "note": "3d5/2 of Ge in Cl3Ge, bonded to 3 Cl, and to Co of the surface; its sort is unchecked against measurements", "r²SCAN": 30.56, "RPBE": 30.57, "PBEsol": 30.53}, {"member": "bare NiSi(010), in the setting Pnma, whose b is the shortest axis", "note": "3d5/2 of Ge in Cl2Ge, bonded to 2 Cl, and to Ni of the surface; its sort is unchecked against measurements", "r²SCAN": 30.43, "RPBE": 30.47, "PBEsol": 30.42}, {"member": "bare NiAl(110)", "note": "3d5/2 of Ge in Cl3Ge, bonded to 3 Cl, and to Ni of the surface; its sort is unchecked against measurements", "r²SCAN": 30.55, "RPBE": 30.54, "PBEsol": 30.48}, {"member": "bare RuAl(110)", "note": "3d5/2 of Ge in ClGe, bonded to Cl, and to 2 Ru of the surface; its sort is unchecked against measurements", "r²SCAN": 29.25, "RPBE": 29.38, "PBEsol": 29.38}], "agreement": {"margin": 0.1, "all methods": {"on_each_member's_sign": {"agree": 5, "disagree": 0}, "on_each_pair's_order": {"agree": 7, "disagree": 0, "too_close_to_tell": 3}}, "RPBE against r²SCAN": {"on_each_member's_sign": {"agree": 5, "disagree": 0}, "on_each_pair's_order": {"agree": 7, "disagree": 0, "too_close_to_tell": 3}, "mean_difference": 0.06, "mean_absolute_difference_as_percent_of_the_mean_size": 0.2, "mean_absolute_difference_in_changes_between_members_as_percent_of_their_mean_size": 9.0}, "PBEsol against r²SCAN": {"on_each_member's_sign": {"agree": 5, "disagree": 0}, "on_each_pair's_order": {"agree": 8, "disagree": 0, "too_close_to_tell": 2}, "mean_difference": 0.032, "mean_absolute_difference_as_percent_of_the_mean_size": 0.3, "mean_absolute_difference_in_changes_between_members_as_percent_of_their_mean_size": 13.0}}}, {"quantity": "shift from free GeCl4's Ge bonded to 4 Cl, in eV", "methods_and_checks": ["Plane-wave PAW DFT in VASP 6.6.1, as the difference of total energies with and without a core hole, corrected on a surface for the hole's periodic images. Each functional takes the same structure, which r²SCAN+rVV10 in our DFT code relaxed, mostly from a learned potential's proposal. Each element's binding energies are tied to one measured line, so the functionals' agreement on their size shows little, and it's their changes between members that test them. The runs have a frozen core, and on our test molecules r²SCAN's 2p shifts of Al, Si, P and S were on average 6 to 7% larger than all-electron PySCF's, by up to 0.6 eV, and some metals' were off by as large a share or more. A small shift whose initial- and final-state parts nearly cancel can be off by a larger one. A member with unlike atoms of an element gives the sort that its note names. Unless the quantity names an element, that atom can be of another element from one member to the next, as the one that binds comes first. Outside metals each face has its own zero, its vacuum level, so a change of binding energy between faces includes that of their potentials, and spectra wouldn't show it as it stands. Members can differ in their site and coverage, and their own records have the known errors."], "members": [{"member": "bare C54-TiSi₂(001)", "note": "3d5/2 of Ge, bonded to 2 Si of the surface; counted from free GeCl4's Ge bonded to 4 Cl; its sort is unchecked against measurements", "r²SCAN": -6.68, "RPBE": -6.46, "PBEsol": -6.29}, {"member": "bare CoSi₂(111), ending in a Si–Co–Si trilayer", "note": "3d5/2 of Ge in Cl3Ge, bonded to 3 Cl, and to Co of the surface; counted from free GeCl4's Ge bonded to 4 Cl; its sort is unchecked against measurements", "r²SCAN": -3.56, "RPBE": -3.59, "PBEsol": -3.53}, {"member": "bare NiSi(010), in the setting Pnma, whose b is the shortest axis", "note": "3d5/2 of Ge in Cl2Ge, bonded to 2 Cl, and to Ni of the surface; counted from free GeCl4's Ge bonded to 4 Cl; its sort is unchecked against measurements", "r²SCAN": -4.27, "RPBE": -4.22, "PBEsol": -4.11}, {"member": "bare NiAl(110)", "note": "3d5/2 of Ge in Cl3Ge, bonded to 3 Cl, and to Ni of the surface; counted from free GeCl4's Ge bonded to 4 Cl; its sort is unchecked against measurements", "r²SCAN": -4.04, "RPBE": -4.07, "PBEsol": -3.96}, {"member": "bare RuAl(110)", "note": "3d5/2 of Ge in ClGe, bonded to Cl, and to 2 Ru of the surface; counted from free GeCl4's Ge bonded to 4 Cl; its sort is unchecked against measurements", "r²SCAN": -5.42, "RPBE": -5.27, "PBEsol": -5.08}], "agreement": {"margin": 0.1, "all methods": {"on_each_member's_sign": {"agree": 5, "disagree": 0}, "on_each_pair's_order": {"agree": 10, "disagree": 0}}, "RPBE against r²SCAN": {"on_each_member's_sign": {"agree": 5, "disagree": 0}, "on_each_pair's_order": {"agree": 10, "disagree": 0}, "mean_difference": 0.072, "mean_absolute_difference_as_percent_of_the_mean_size": 2.0, "mean_absolute_difference_in_changes_between_members_as_percent_of_their_mean_size": 8.9}, "PBEsol against r²SCAN": {"on_each_member's_sign": {"agree": 5, "disagree": 0}, "on_each_pair's_order": {"agree": 10, "disagree": 0}, "mean_difference": 0.2, "mean_absolute_difference_as_percent_of_the_mean_size": 4.2, "mean_absolute_difference_in_changes_between_members_as_percent_of_their_mean_size": 12.9}}}, {"quantity": "Cl 2p3/2 binding energy from the Fermi level, in eV", "methods_and_checks": ["Plane-wave PAW DFT in VASP 6.6.1, as the difference of total energies with and without a core hole, corrected on a surface for the hole's periodic images. Each functional takes the same structure, which r²SCAN+rVV10 in our DFT code relaxed, mostly from a learned potential's proposal. Each element's binding energies are tied to one measured line, so the functionals' agreement on their size shows little, and it's their changes between members that test them. The runs have a frozen core, and on our test molecules r²SCAN's 2p shifts of Al, Si, P and S were on average 6 to 7% larger than all-electron PySCF's, by up to 0.6 eV, and some metals' were off by as large a share or more. A small shift whose initial- and final-state parts nearly cancel can be off by a larger one. A member with unlike atoms of an element gives the sort that its note names. Unless the quantity names an element, that atom can be of another element from one member to the next, as the one that binds comes first. Outside metals each face has its own zero, its vacuum level, so a change of binding energy between faces includes that of their potentials, and spectra wouldn't show it as it stands. Members can differ in their site and coverage, and their own records have the known errors."], "members": [{"member": "bare C54-TiSi₂(001)", "note": "2p3/2 of Cl, bonded to Ti of the surface; the mean of 2 at 197.92 and 2 at 198.26 in r²SCAN; its sort is unchecked against measurements", "r²SCAN": 198.09, "RPBE": 198.13, "PBEsol": 198.18}, {"member": "bare CoSi₂(111), ending in a Si–Co–Si trilayer", "note": "2p3/2 of Cl, bonded to Si and Co of the surface; its sort is unchecked against measurements", "r²SCAN": 198.81, "RPBE": 198.84, "PBEsol": 198.9}, {"member": "bare NiSi(010), in the setting Pnma, whose b is the shortest axis", "note": "2p3/2 of Cl, bonded to Si of the surface; the mean of 1 at 198.64 and 1 at 199.06 in r²SCAN; its sort is unchecked against measurements", "r²SCAN": 198.85, "RPBE": 198.84, "PBEsol": 198.86}, {"member": "bare NiAl(110)", "note": "2p3/2 of Cl, bonded to Al and 2 Ni of the surface; its sort is unchecked against measurements", "r²SCAN": 198.88, "RPBE": 198.9, "PBEsol": 198.95}, {"member": "bare RuAl(110)", "note": "2p3/2 of Cl, bonded to 2 Ru and Al of the surface; its sort is unchecked against measurements", "r²SCAN": 198.9, "RPBE": 198.94, "PBEsol": 199.01}], "agreement": {"margin": 0.1, "all methods": {"on_each_member's_sign": {"agree": 5, "disagree": 0}, "on_each_pair's_order": {"agree": 4, "disagree": 0, "too_close_to_tell": 6}}, "RPBE against r²SCAN": {"on_each_member's_sign": {"agree": 5, "disagree": 0}, "on_each_pair's_order": {"agree": 4, "disagree": 0, "too_close_to_tell": 6}, "mean_difference": 0.024, "mean_absolute_difference_as_percent_of_the_mean_size": 0.0, "mean_absolute_difference_in_changes_between_members_as_percent_of_their_mean_size": 7.1}, "PBEsol against r²SCAN": {"on_each_member's_sign": {"agree": 5, "disagree": 0}, "on_each_pair's_order": {"agree": 4, "disagree": 0, "too_close_to_tell": 6}, "mean_difference": 0.074, "mean_absolute_difference_as_percent_of_the_mean_size": 0.0, "mean_absolute_difference_in_changes_between_members_as_percent_of_their_mean_size": 13.0}}}, {"quantity": "shift from free GeCl4's Cl bonded to Ge, in eV", "methods_and_checks": ["Plane-wave PAW DFT in VASP 6.6.1, as the difference of total energies with and without a core hole, corrected on a surface for the hole's periodic images. Each functional takes the same structure, which r²SCAN+rVV10 in our DFT code relaxed, mostly from a learned potential's proposal. Each element's binding energies are tied to one measured line, so the functionals' agreement on their size shows little, and it's their changes between members that test them. The runs have a frozen core, and on our test molecules r²SCAN's 2p shifts of Al, Si, P and S were on average 6 to 7% larger than all-electron PySCF's, by up to 0.6 eV, and some metals' were off by as large a share or more. A small shift whose initial- and final-state parts nearly cancel can be off by a larger one. A member with unlike atoms of an element gives the sort that its note names. Unless the quantity names an element, that atom can be of another element from one member to the next, as the one that binds comes first. Outside metals each face has its own zero, its vacuum level, so a change of binding energy between faces includes that of their potentials, and spectra wouldn't show it as it stands. Members can differ in their site and coverage, and their own records have the known errors."], "members": [{"member": "bare C54-TiSi₂(001)", "note": "2p3/2 of Cl, bonded to Ti of the surface; the mean of 2 at -4.84 and 2 at -4.50 in r²SCAN; counted from free GeCl4's Cl bonded to Ge; its sort is unchecked against measurements", "r²SCAN": -4.67, "RPBE": -4.62, "PBEsol": -4.48}, {"member": "bare CoSi₂(111), ending in a Si–Co–Si trilayer", "note": "2p3/2 of Cl, bonded to Si and Co of the surface; counted from free GeCl4's Cl bonded to Ge; its sort is unchecked against measurements", "r²SCAN": -2.42, "RPBE": -2.51, "PBEsol": -2.41}, {"member": "bare NiSi(010), in the setting Pnma, whose b is the shortest axis", "note": "2p3/2 of Cl, bonded to Si of the surface; the mean of 1 at -3.16 and 1 at -2.74 in r²SCAN; counted from free GeCl4's Cl bonded to Ge; its sort is unchecked against measurements", "r²SCAN": -2.95, "RPBE": -3.04, "PBEsol": -2.91}, {"member": "bare NiAl(110)", "note": "2p3/2 of Cl, bonded to Al and 2 Ni of the surface; counted from free GeCl4's Cl bonded to Ge; its sort is unchecked against measurements", "r²SCAN": -2.81, "RPBE": -2.89, "PBEsol": -2.74}, {"member": "bare RuAl(110)", "note": "2p3/2 of Cl, bonded to 2 Ru and Al of the surface; counted from free GeCl4's Cl bonded to Ge; its sort is unchecked against measurements", "r²SCAN": -2.88, "RPBE": -2.88, "PBEsol": -2.69}], "agreement": {"margin": 0.1, "all methods": {"on_each_member's_sign": {"agree": 5, "disagree": 0}, "on_each_pair's_order": {"agree": 8, "disagree": 0, "too_close_to_tell": 2}}, "RPBE against r²SCAN": {"on_each_member's_sign": {"agree": 5, "disagree": 0}, "on_each_pair's_order": {"agree": 8, "disagree": 0, "too_close_to_tell": 2}, "mean_difference": -0.042, "mean_absolute_difference_as_percent_of_the_mean_size": 2.0, "mean_absolute_difference_in_changes_between_members_as_percent_of_their_mean_size": 8.0}, "PBEsol against r²SCAN": {"on_each_member's_sign": {"agree": 5, "disagree": 0}, "on_each_pair's_order": {"agree": 8, "disagree": 0, "too_close_to_tell": 2}, "mean_difference": 0.1, "mean_absolute_difference_as_percent_of_the_mean_size": 3.2, "mean_absolute_difference_in_changes_between_members_as_percent_of_their_mean_size": 11.0}}}, {"quantity": "shift from the substrate's own line, of a surface atom that the species has changed, in eV", "methods_and_checks": ["Plane-wave PAW DFT in VASP 6.6.1, as the difference of total energies with and without a core hole, corrected on a surface for the hole's periodic images. Each functional takes the same structure, which r²SCAN+rVV10 in our DFT code relaxed, mostly from a learned potential's proposal. Each element's binding energies are tied to one measured line, so the functionals' agreement on their size shows little, and it's their changes between members that test them. The runs have a frozen core, and on our test molecules r²SCAN's 2p shifts of Al, Si, P and S were on average 6 to 7% larger than all-electron PySCF's, by up to 0.6 eV, and some metals' were off by as large a share or more. A small shift whose initial- and final-state parts nearly cancel can be off by a larger one. A member with unlike atoms of an element gives the sort that its note names. Unless the quantity names an element, that atom can be of another element from one member to the next, as the one that binds comes first. Outside metals each face has its own zero, its vacuum level, so a change of binding energy between faces includes that of their potentials, and spectra wouldn't show it as it stands. Members can differ in their site and coverage, and their own records have the known errors."], "members": [{"member": "bare C54-TiSi₂(001)", "note": "2p3/2 of surface Ti bonded to 8 Si, and to Cl of the species; its sort is unchecked against measurements", "r²SCAN": 0.89, "RPBE": 0.82, "PBEsol": 0.81}, {"member": "bare CoSi₂(111), ending in a Si–Co–Si trilayer", "note": "2p3/2 of surface Co bonded to 7 Si, and to Ge of the species; its sort is unchecked against measurements", "r²SCAN": 0.17, "RPBE": 0.13, "PBEsol": 0.14}, {"member": "bare NiSi(010), in the setting Pnma, whose b is the shortest axis", "note": "2p3/2 of surface Ni bonded to 4 Si, and to Ge of the species; its sort is unchecked against measurements", "r²SCAN": -0.34, "RPBE": -0.34, "PBEsol": -0.34}, {"member": "bare NiAl(110)", "note": "2p3/2 of surface Ni bonded to 6 Al and 4 Ni, and to Ge of the species; its sort is unchecked against measurements", "r²SCAN": 0.48, "RPBE": 0.42, "PBEsol": 0.4}, {"member": "bare RuAl(110)", "note": "3d5/2 of surface Ru bonded to 6 Al and 4 Ru, and to Cl of the species; its sort is unchecked against measurements", "r²SCAN": 0.03, "RPBE": 0.01, "PBEsol": 0.03}], "agreement": {"margin": 0.1, "all methods": {"on_each_member's_sign": {"agree": 4, "disagree": 0, "too_close_to_tell": 1}, "on_each_pair's_order": {"agree": 10, "disagree": 0}}, "RPBE against r²SCAN": {"on_each_member's_sign": {"agree": 4, "disagree": 0, "too_close_to_tell": 1}, "on_each_pair's_order": {"agree": 10, "disagree": 0}, "mean_difference": -0.038, "mean_absolute_difference_as_percent_of_the_mean_size": 9.9, "mean_absolute_difference_in_changes_between_members_as_percent_of_their_mean_size": 6.2}, "PBEsol against r²SCAN": {"on_each_member's_sign": {"agree": 4, "disagree": 0, "too_close_to_tell": 1}, "on_each_pair's_order": {"agree": 10, "disagree": 0}, "mean_difference": -0.038, "mean_absolute_difference_as_percent_of_the_mean_size": 9.9, "mean_absolute_difference_in_changes_between_members_as_percent_of_their_mean_size": 8.2}}}]}